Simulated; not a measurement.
{"property": "how strain changes a hop's barrier", "host": "monoclinic ZrO2", "formula": "ZrO2", "defect": "an interstitial Si", "symbol": "Si_i", "method": "Plane-wave PAW DFT, in a supercell of 144 sites with one k-point away from Γ, Gaussian smearing of 0.01 eV and no symmetry, at 0 K and without vibrations, dispersion or spin–orbit coupling. The starts are the lowest form and the highest saddle of the lowest path for long-range travel that a search with elastic bands had found in r²SCAN, without strain and with an older build. r²SCAN relaxed the atoms to 0.005 eV/Å without strain, and to 0.01 at each strain of the series. The saddle, to twice those forces, came from a minimum-mode search that tested its curvature and order once but not its ends, and was mostly followed by relaxations across that mode and our own Newton steps along it. HSE06 and PBEsol each moved the atoms again, without strain. Each method has its own lattice and elastic constants, and its cutoff's middle is 570 eV in r²SCAN, 510 eV in HSE06 and 510 eV in PBEsol. Each relaxed cell was searched for lower electronic states. A strained one starts from the unstrained structure and magnetic order, so another form may come lower under strain. Dipoles come from the stress less the perfect supercell's, averaged over the defect's own symmetry. Charged formation energies have Kumagai and Oba's correction, with r²SCAN's static permittivity and its slope in the strain. Their dipoles take the band edge's own slope, in place of the program's estimated offset. A barrier is a plain difference of energies.", "known_error": "This kind missed its check against measurements. The main methods missed five measured migration volumes, all small, by 93% of their mean size on average. Only one was in a host with a gap, germanium, where r²SCAN has the right sign but over twice the size. No saddle's anisotropy was checked. A migration volume can depend on the supercell's size, mostly in oxides and Ge. In r²SCAN a larger supercell changed 13 of 77 migration volumes by over 10% and 0.5 Å³, with a median of 19% among those. Ten of them were among the 32 in oxides, and two among the five in Ge.", "definitions": "Strain and stress are positive in tension. The conventional cell's a lies along x and its b in the plane of x and y, and tensors are listed as xx, yy, zz, yz, xz and xy. The elastic dipole is minus the formation energy's slope in the strain, with the atoms' chemical potentials fixed. The relaxation volume is that energy's slope in the pressure, where 1 Å³ is 6.24 meV/GPa. It's the crystal's change of volume at a fixed number of sites. An atom's listed neighbours are only its nearest, and may leave out bonds that are over about a tenth longer. A charged defect's values depend on where its electrons go, and have the Fermi level tied to the valence band's top unless they name the conduction band. Where a strain splits either edge, dipoles and slopes take its mean. The barrier is the saddle's energy over the lowest form's, which needn't lie beside it, and leaves out the defect's formation. The migration dipole is the saddle's less the mean over the lowest form's orientations, and a positive migration volume means that pressure raises the barrier. Under biaxial strain the crystal is a film on the named plane with a free face, and under uniaxial stress a bar along the named direction with free sides, both by linear elasticity.", "notes": ["This charge needn't be the stable one at a given Fermi level.", "Without strain, one such path runs only within one plane, or any equivalent one, and the search found none as low that spreads further.", "In r²SCAN the correction for the charge's images gives +3 Å³ of the relaxation volume of the lowest form, which is less sure for that.", "In r²SCAN the correction for the charge's images gives +3 Å³ of the relaxation volume of the saddle, which is less sure for that."], "host_crystal": {"space_group": "P2_1/c", "a_b_c_Å": {"r²SCAN": [5.153, 5.225, 5.33], "HSE06": [5.15, 5.197, 5.323], "PBEsol": [5.128, 5.211, 5.296]}, "β_in_r²SCAN_degrees": 99.4, "volume_per_atom_Å3": {"r²SCAN": 11.8, "HSE06": 11.71, "PBEsol": 11.63}, "bulk_modulus_GPa": {"r²SCAN": 176, "HSE06": 203, "PBEsol": 170}, "elastic_constants_in_r²SCAN_GPa": {"C11": 320, "C12": 175, "C13": 88, "C15": 48, "C22": 399, "C23": 166, "C25": -6, "C33": 248, "C35": 9, "C44": 86, "C46": -10, "C55": 89, "C66": 130}, "band_gap_eV": {"r²SCAN": 4.15, "HSE06": 5.3, "PBEsol": 3.59}, "gap_under_pressure_meV_per_GPa": {"r²SCAN": 0.8, "HSE06": -3.6, "PBEsol": 6.0}}, "lowest_form": {"charge": 4, "net_spin_μB": 0, "structure_in_r²SCAN": {"point_group_within_0.1_Å": "1", "in_words": "One Si lies between the sites, with 5 O at 1.70 to 1.78 Å. The host's other largest moves are O by 0.60 Å, Zr by 0.45 Å, O by 0.41 Å and O by 0.37 Å.", "nearest_atoms_Å": ["Si 0.00 0.00 0.00", "O 0.80 -1.33 -0.69", "O -1.57 -0.67 0.05", "O 0.19 0.86 -1.47", "O 0.41 -0.52 1.60", "O -0.17 1.61 0.74", "Zr -1.70 0.58 1.88"]}, "Bader_charges_and_volumes_in_r²SCAN": "Si +3.29 e and 2.7 Å³; the perfect host's O -1.34 e and 12.7 Å³; the perfect host's Zr +2.69 e and 10.0 Å³", "elastic_dipole_eV": {"r²SCAN": [4.5, 16.7, 10.1, 0.8, -3.4, -8.6], "HSE06": [7.2, 16.5, 15.9, 1.1, -3.9, -8.4], "PBEsol": [2.5, 17.1, 7.6, 0.5, -2.4, -8.4]}, "relaxation_volume_Å3": {"r²SCAN": 8.0, "HSE06": 10.5, "PBEsol": 6.1}, "relaxation_volume_with_the_Fermi_level_at_the_conduction_band_Å3": {"r²SCAN": 8.5, "HSE06": 8.2, "PBEsol": 9.9}}, "saddle": {"charge": 4, "net_spin_μB": 0, "structure_in_r²SCAN": {"point_group_within_0.1_Å": "1", "in_words": "One Si lies between the sites, with 3 O at 1.59 to 1.62 Å and 1 O at 1.86 Å. The host's other largest moves are O by 0.65 Å, O by 0.52 Å, O by 0.43 Å and Zr by 0.41 Å.", "nearest_atoms_Å": ["Si 0.00 0.00 0.00", "O 0.63 0.61 1.33", "O 1.01 -0.63 -1.10", "O -1.61 0.12 -0.12", "O -0.06 -1.74 0.66", "O 0.28 1.72 -1.46", "Zr -0.88 -1.88 -1.53"]}, "Bader_charges_and_volumes_in_r²SCAN": "Si +3.25 e and 2.8 Å³", "elastic_dipole_eV": {"r²SCAN": [-1.2, 27.8, 4.1, 10.0, 6.7, -5.8], "HSE06": [1.7, 29.1, 10.7, 10.4, 5.9, -5.7], "PBEsol": [-1.8, 27.0, 2.5, 9.5, 7.3, -5.7]}, "relaxation_volume_Å3": {"r²SCAN": 0.3, "HSE06": 6.6, "PBEsol": -1.0}, "relaxation_volume_with_the_Fermi_level_at_the_conduction_band_Å3": {"r²SCAN": 0.8, "HSE06": 4.3, "PBEsol": 2.8}}, "hop": {"largest_moves_between_its_ends": "Si by (-0.3, -1.1, 0.9) Å", "barrier_eV": {"r²SCAN": 2.24, "HSE06": 2.43, "PBEsol": 2.17}, "migration_dipole_eV": {"r²SCAN": [-5.7, 11.1, -6.0, 10.0, 10.2, -5.8], "HSE06": [-5.5, 12.6, -5.1, 10.4, 9.8, -5.7], "PBEsol": [-4.3, 9.9, -5.1, 9.5, 9.7, -5.7]}, "migration_volume_Å3": {"r²SCAN": -7.7, "HSE06": -3.8, "PBEsol": -7.1}, "slopes_of_the_barrier": {"meV_per_%_of_biaxial_strain": {"(0 0 1)": {"r²SCAN": -77, "HSE06": -79, "PBEsol": -74}}, "meV_per_%_of_strain_under_uniaxial_stress": {"[1 0 0]": {"r²SCAN": 158, "HSE06": 148, "PBEsol": 135}}}, "classical_rates_with_an_assumed_prefactor_of_1e13_per_s": {"at_400_°C": {"log10_of_hops_per_s": {"r²SCAN": -3.8, "HSE06": -5.2, "PBEsol": -3.3}, "factor_at_1_GPa_of_pressure": {"r²SCAN": 2.3, "HSE06": 1.5, "PBEsol": 2.1}, "range_of_the_methods_in_decades": 1.9}}}, "agreement_of_the_methods": "Each of the defect's volumes and slopes has 3 methods. Of the 7 that aren't close to zero, they differ on the sign of 1 (the volume of the saddle), and their range is a median 42% of the largest size.", "series_in_r²SCAN": {"hydrostatic_pressure": {"volume_change_%": [-1.5, 0.0, 1.5], "pressure_GPa": [2.44, 0.0, -2.84], "lowest_form": {"mean_distance_from_Si_to_its_5_nearest_O_Å": [1.725, 1.727, 1.729]}, "saddle": {"mean_distance_from_Si_to_its_3_nearest_O_Å": [1.607, 1.608, 1.607]}, "barrier_eV": [2.107, 2.238, 2.353]}, "biaxial_strain_on_(0 0 1)": {"strain_%": [-2.0, -1.0, 0.0, 1.0, 2.0], "stress_GPa": [-7.99, -4.03, 0.0, 3.92, 7.67], "volume_change_per_unit_strain": 0.99, "lowest_form": {"mean_distance_from_Si_to_its_5_nearest_O_Å": [1.722, 1.725, 1.727, 1.728, 1.729]}, "saddle": {"mean_distance_from_Si_to_its_3_nearest_O_Å": [1.603, 1.605, 1.608, 1.61, 1.614]}, "barrier_eV": [2.389, 2.312, 2.238, 2.154, 2.051]}, "uniaxial_stress_along_[1 0 0]": {"strain_%": [-1.0, 0.0, 1.0], "stress_GPa": [-2.08, 0.0, 2.22], "volume_change_per_unit_strain": 0.52, "lowest_form": {"mean_distance_from_Si_to_its_5_nearest_O_Å": [1.727, 1.727, 1.726]}, "saddle": {"mean_distance_from_Si_to_its_3_nearest_O_Å": [1.608, 1.608, 1.607]}, "barrier_eV": [2.08, 2.238, 2.395]}}, "run_times": ["r²SCAN relaxation and search for lower states of the perfect supercell, in the DFT code (144 atoms): 147 s on 8 vCPUs (AMD EPYC).", "r²SCAN relaxation and search for lower states, in the DFT code (145 atoms): 172 s on 8 vCPUs (AMD EPYC).", "r²SCAN relaxations and searches for lower states under strain of the perfect supercell, in the DFT code, 3 runs (144 atoms): 333 to 593 s each on 8 vCPUs (AMD EPYC).", "r²SCAN relaxations and searches for lower states under strain, in the DFT code (145 atoms): 2,092 s on 8 vCPUs (AMD EPYC).", "r²SCAN saddle search and search for lower states, in the DFT code (145 atoms): 734 s on 8 vCPUs (AMD EPYC).", "r²SCAN saddle searches and searches for lower states under strain, in the DFT code (145 atoms): 3,008 s on 8 vCPUs (Intel Xeon).", "HSE06 relaxation and search for lower states of the perfect supercell, in the DFT code (144 atoms): 37 s on one H200.", "HSE06 relaxation and search for lower states, in the DFT code (145 atoms): 35 s on one H200.", "HSE06 saddle search and search for lower states, in the DFT code (145 atoms): 39 s on one H200.", "PBEsol relaxation and search for lower states of the perfect supercell, in the DFT code (144 atoms): 89 s on 8 vCPUs (AMD EPYC).", "PBEsol relaxation and search for lower states, in the DFT code (145 atoms): 126 s on 8 vCPUs (AMD EPYC).", "PBEsol saddle search and search for lower states, in the DFT code (145 atoms): 211 s on 8 vCPUs (AMD EPYC)."]}